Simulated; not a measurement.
{"formula": "BiMg2AlO6", "space_group": "R3", "property": "elastic stiffness", "method": {"name": "r²SCAN, from the stresses under strains of about 1% with the atoms relaxed, at 0 K", "program": "dft", "known_error": "In our tests of r²SCAN on semiconductors and insulators without moments, the bulk modulus was typically 6% from the measured one (167 crystals), and the shear modulus 4%, mostly too high (57)."}, "notes": ["The constants are the independent ones, in Voigt's notation, with x along a and y in the plane of a and b.", "The first three moduli are a polycrystal's, as Hill's means of Reuss's and Voigt's bounds, and they give the sound speeds and the Debye temperature. The hydrostatic bulk modulus is a single crystal's, in the limit of zero pressure. The minimum conductivity is Cahill's estimate of what vibrations alone would carry in the same solid fully disordered, at high temperature, and isn't the crystal's.", "An elastically stable crystal can still have unstable vibrations.", "The values leave out spin–orbit coupling.", "The remaining notes are on the crystal's structure and ground state.", "The gap in r²SCAN is typically 20 to 30% too narrow, by our tests."], "structure": {"cell": {"a": 5.16, "c": 13.778}, "sites": [["Bi", "3a", 0, 0, 0], ["Mg", "3a", 0, 0, 0.2084], ["Mg", "3a", 0, 0, 0.7125], ["Al", "3a", 0, 0, 0.5014], ["O", "9b", 0.0078, 0.641, 0.7715], ["O", "9b", 0.0443, 0.3807, 0.2651]], "relaxed_in": "r²SCAN", "starting_structure": "a calculated one from the Alexandria database"}, "values": {"bulk_modulus_GPa": 172, "shear_modulus_GPa": 98.9, "young_modulus_GPa": 249, "poisson_ratio": 0.26, "elastically_stable": true, "elastic_constants_GPa": {"C11": 316, "C12": 115, "C13": 98.0, "C33": 294, "C44": 97.9, "C14": 6.3, "C15": -16.0}, "density_g_per_cm3": 5.97, "hydrostatic_bulk_modulus_GPa": 172, "bulk_modulus_bounds_GPa": [172, 172], "shear_modulus_bounds_GPa": [97.7, 100], "universal_anisotropy_index": 0.13, "bulk_over_shear_modulus": 1.74, "young_moduli_along_x_y_z_GPa": [254, 254, 250], "linear_compressibilities_along_x_y_z_per_TPa": [1.82, 1.82, 2.19], "longitudinal_sound_speed_km_per_s": 7.13, "transverse_sound_speed_km_per_s": 4.07, "mean_sound_speed_km_per_s": 4.52, "debye_temperature_K": 613, "minimum_lattice_thermal_conductivity_W_per_m_K": 1.8}, "ground_state": {"method": "r²SCAN", "program": "dft", "energy_above_hull_meV_per_atom": 50, "magnetic_order": "none"}, "run_times": {"this_property": ["r²SCAN relaxation in a fixed cell for the elastic constants, 4 runs (10 atoms, 6×6×6 k-mesh, 4 steps): 15 to 22 s each on 16 vCPUs (AMD EPYC), summing to 74 s."]}}